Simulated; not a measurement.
{"formula": "CaMg14VO16", "space_group": "P4/mmm", "property": "magnetic ground state among collinear orders", "method": {"name": "r²SCAN+U (U = 1 eV on V)", "program": "dft", "known_error": "On oxides and halides with a U in our tests, it told rightly whether a magnet has a net moment or is an antiferromagnet in 158 of 184, missed measured ordered moments by 0.3 μB on average, and gave an order to 10 of 11 that really have none. Its competing phases and elements may have used any of our builds. Put on one zero, their energies agreed within 0.13 meV per atom in nine of ten, but about one magnetic run in fifty ended in another state."}, "notes": ["The moments are spins alone, and a site's is that within a sphere whose radius is about 0.4 of its atom's shortest bond.", "In our tests on oxides, the gap in r²SCAN with a U missed measured ones by 0.5 eV on average, and was about as often too wide as too narrow."], "caution": "Some of these results are doubtful; see the notes after them.", "structure": {"cell": {"a": 8.511, "c": 4.276}, "sites": [["Ca", "1a", 0, 0, 0], ["Mg", "2f", 0, 0.5, 0], ["Mg", "4j", 0.2529, 0.2529, 0], ["Mg", "4m", 0.2559, 0, 0.5], ["Mg", "4o", 0.2497, 0.5, 0.5], ["V", "1c", 0.5, 0.5, 0], ["O", "1b", 0, 0, 0.5], ["O", "1d", 0.5, 0.5, 0.5], ["O", "2e", 0, 0.5, 0.5], ["O", "4k", 0.2504, 0.2504, 0.5], ["O", "4l", 0.2633, 0, 0], ["O", "4n", 0.2475, 0.5, 0]], "relaxed_in": "r²SCAN+U (U = 1 eV on V)", "starting_structure": "a calculated one from the Materials Project"}, "values": {"magnetic_order": "antiferromagnetic", "kind_of_order_is_decided_in_this_method": true, "net_moment_μB_per_formula_unit": 0.0, "site_moments_μB": {"V": [2.22, -2.22]}, "list_of_orders": [{"order": "the ground state's order (spins opposed in all of the V–V pairs at 4.28 Å and half at 8.51 Å)", "energy_meV_per_magnetic_atom": -34}, {"order": "spins opposed in all of the V–V pairs at 4.28 Å and none at 8.51 Å", "energy_meV_per_magnetic_atom": -34}, {"order": "spins opposed in all of the V–V pairs at 4.28 Å and all at 8.51 Å", "energy_meV_per_magnetic_atom": -34}, {"order": "spins opposed in none of the V–V pairs at 4.28 Å and all at 8.51 Å", "energy_meV_per_magnetic_atom": 0.0}, {"order": "parallel spins", "energy_meV_per_magnetic_atom": 0}]}, "ground_state": {"method": "r²SCAN+U", "program": "dft", "energy_above_hull_meV_per_atom": 43}, "notes_on_the_results": {"notes": ["By their coarse meshes of k-points, the list's energies can be several meV off.", "The lowest calculated mixture of competing phases rests on the fitted energy of V, with which that metal's compounds are usually off by 0.1 eV for each of its atoms, and seldom by over 0.3. Alloys and other metal-rich compounds of V are left out in r²SCAN+U, and one of them might lower the mixture.", "Spins are opposed in all of the V–V pairs at 4.28 Å. The spins form alternating (101) layers, 3.8 Å apart. The pairs that O bridges at over 140° are V–O–V at 4.28 Å (180°), all opposed.", "This is the lowest state found from seven collinear starts. The list's distances and energies, per V, are from rougher runs with fewer k-points, on the structure relaxed from parallel spins. With the two compared states relaxed and with the full k-points, this state lies 34 meV per V below parallel spins. The list leaves out further states, from 0.0 up."]}}